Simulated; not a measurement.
{"formula": "Sr2Nb2O7", "space_group": "Cmcm", "property": "spin–orbit splittings at the band edges", "method": {"name": "r²SCAN with spin–orbit coupling", "program": "dft", "known_error": "In our tests on 11 semiconductors with no atom heavier than tellurium, r²SCAN's split-off energies were typically 5% under the measured ones (in Carrier and Wei, arXiv:cond-mat/0403409), while its gaps are usually too narrow, and its spin splittings have had only one test against measurement (Sakano et al., arXiv:1205.3005)."}, "notes": ["The bands, and so the gap, were made self-consistent with spin–orbit coupling, with no atom moved.", "The crystal has an inversion, which with time reversal keeps every level twofold, so no band's spins are split.", "Coordinates of k are in the reciprocal axes of the conventional cell.", "The remaining notes are on the crystal's structure and ground state.", "The gap in r²SCAN is typically 20 to 30% too narrow, by our tests."], "structure": {"cell": {"a": 3.968, "b": 27.192, "c": 5.706}, "sites": [["Sr", "4c", 0, 0.2881, 0.25], ["Sr", "4c", 0, 0.5528, 0.25], ["Nb", "4c", 0, 0.1608, 0.25], ["Nb", "4c", 0, 0.9444, 0.25], ["O", "4a", 0, 0, 0], ["O", "4c", 0, 0.4528, 0.25], ["O", "4c", 0, 0.6504, 0.25], ["O", "8f", 0, 0.0997, 0.0071], ["O", "8f", 0, 0.2072, 0.0117]], "relaxed_in": "r²SCAN", "starting_structure": "a guess, made by putting other elements into another crystal's structure, and relaxing or resizing it with learned potentials"}, "values": {"r²SCAN_gap_without_the_coupling_eV": 2.83, "r²SCAN_gap_with_the_coupling_eV": 2.83, "valence_top_at": "near k = (0.4, 0, 0)", "conduction_bottom_at": "Γ", "valence_spin_splitting_meV": 0, "valence_spin_splitting_coefficient_α_eV_Å": 0, "conduction_spin_splitting_meV": 0, "conduction_spin_splitting_coefficient_α_eV_Å": 0}, "measured": ["Measured on Sr2Nb2O7 (phase not stated): band gap 3.9 eV (indirect, with tail to 3.4 eV, photoelectrolysis quantum efficiency).", "Measured on Sr2Nb2O7 (layered perovskite, Cmc21): band gap 3.87 eV (powder, UV-vis diffuse reflectance spectroscopy).", "Measured on Sr2Nb2O7 (layered perovskite, Cmc21): band gap 3.9 eV."], "ground_state": {"method": "r²SCAN", "program": "dft", "energy_above_hull_meV_per_atom": 6, "magnetic_order": "none"}, "notes_on_the_results": {"notes": ["Without the coupling, neither edge is a threefold level that lies clear of the other bands, so no split-off energy is given.", "The remaining notes are on the crystal's structure and ground state.", "The crystal lies 6 meV per atom above another structure of this formula, in space group Pna2_1."]}, "run_times": {"this_property": ["r²SCAN+SOC single point with band energies (22 atoms, 40 k-points, with a search for the band edges over many further k-points): 18 s on 16 vCPUs (AMD EPYC)."]}}